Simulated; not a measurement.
{"formula": "NbOBr2Cl", "space_group": "C2", "property": "band gap under pressure", "method": {"name": "r²SCAN+rVV10, from cells of slightly less and more volume with the shape and atoms relaxed, at 0 K", "program": "dft", "known_error": "In our tests of r²SCAN on nine mostly stiff crystals without moments, the gap's dE/d ln V was on average 1.0 eV from the measured one and its dE/dP 7 meV per GPa, though a soft crystal's error per GPa can be many times that."}, "notes": ["Its molecules, chains or layers are only weakly bound to one another, so the modulus, and any slope per GPa, is rough.", "The remaining notes are on the crystal's structure and ground state.", "The gap of a halide in r²SCAN+rVV10 is typically 25 to 35% too narrow, by our tests."], "caution": "Some of these results are doubtful; see the notes after them.", "values": {"gap_slope_with_pressure_meV_per_GPa": -24.1, "gap_slope_with_log_volume_eV": 0.39, "least_direct_gap_slope_with_log_volume_eV": 0.22, "hydrostatic_bulk_modulus_GPa": 16.1}, "structure": {"cell": {"a": 12.923, "b": 3.888, "c": 11.196, "beta": 117.55}, "sites": [["Nb", "4c", 0.1232, 0, 0.1997], ["O", "4c", 0.1126, 0.5435, 0.1837], ["Br", "4c", 0.1095, 0.0598, 0.9517], ["Br", "4c", 0.0993, 0.0513, 0.4024], ["Cl", "4c", 0.1787, 0.5524, 0.7145]], "relaxed_in": "r²SCAN+rVV10", "starting_structure": "a calculated one from the Open Quantum Materials Database"}, "ground_state": {"method": "r²SCAN+rVV10", "program": "dft", "energy_above_hull_meV_per_atom": 1, "band_gap_eV": 2.32, "magnetic_order": "none"}, "notes_on_the_results": {"notes": ["With 2% less and more volume (steps of 0.02 in ln V), and the shape and atoms relaxed, the pressure changes by +0.35 and −0.29 GPa, which is a bulk modulus of 16.1 GPa. Each 1% of volume changes a by 0.55%, b by 0.10% and c by 0.43%, and the angles too.", "The r²SCAN+rVV10 gap changes by −7 meV when squeezed and by +9 meV when stretched, so dE/d ln V is 0.39 eV and dE/dP is −24.1 meV per GPa.", "The least direct gap changes by −3 meV when squeezed and by +6 meV when stretched, so its dE/d ln V is 0.22 eV and its dE/dP is −13.6 meV per GPa. The two sides differ, so that slope is rough.", "A slope of under 1 eV in the volume is within the method's error, so even its sign is unsure."]}, "run_times": {"this_property": ["r²SCAN+rVV10 relaxation in a fixed cell, 9 runs (10 atoms, 160 k-points): from 15 s (3 steps) to 50 s (6 steps) on 16 vCPUs, summing to 4.0 min.", "r²SCAN+rVV10 single point with band energies, 2 runs (10 atoms, 36 k-points, bands at 63 k-points): 6 to 9 s each on 16 vCPUs.", "r²SCAN+rVV10 single point with band energies (10 atoms, 36 k-points, bands at 39 k-points): 36 s on 4 vCPUs (Intel Xeon).", "Together these used 70 vCPU-minutes."]}}